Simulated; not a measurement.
{"formula": "YMg2Pt", "space_group": "Cmcm", "property": "plasma frequency and Fermi velocity", "method": {"name": "r²SCAN", "program": "The DFT code and BoltzTraP2 26.3.1", "known_error": "In our tests on 28 metals, its plasma frequencies missed the measured ones by 13% in the median and were mostly too high, most of all in the magnets Fe and FeSn, at 1.7 and 2.6 times the measured."}, "notes": ["BoltzTraP2 interpolated the bands from 1400 irreducible k-points. The sums over the Fermi surface are at 300 K, without spin–orbit coupling. The plasma frequency is Drude's, unscreened. All electrons are taken to have one mean free path λ, which isn't calculated. Correlations that make electrons heavier are left out."], "structure": {"cell": {"a": 4.189, "b": 10.077, "c": 8.26}, "sites": [["Y", "4c", 0, 0.0595, 0.25], ["Mg", "8f", 0, 0.3477, 0.0553], ["Pt", "4c", 0, 0.7645, 0.25]], "relaxed_in": "r²SCAN", "starting_structure": "a calculated one from the Alexandria database"}, "values": {"plasma_frequency_eV": 3.71, "rms_fermi_velocity_1e5_m_per_s": 4.66, "resistivity_times_mean_free_path_1e-16_ohm_m2": 18.3, "lowest_plasma_frequency_eV": 2.82, "highest_plasma_frequency_eV": 4.49, "resistivity_times_mean_free_path_along_best_axis_1e-16_ohm_m2": 13.2, "resistivity_times_mean_free_path_along_worst_axis_1e-16_ohm_m2": 27.4}, "ground_state": {"method": "r²SCAN", "program": "dft", "energy_above_hull_meV_per_atom": 9, "magnetic_order": "none"}, "notes_on_the_results": {"notes": ["The plasma frequency is 4.49 eV along a, 3.64 along c and 2.82 along b, with a root mean square of 3.71. On their own k-mesh, these sums have 0.53 states per eV and atom at the Fermi level.", "The resistivity times λ is 13.2 × 10⁻¹⁶ Ω m² along a, 19.4 along c and 27.4 along b, with a harmonic mean of 18.3."]}, "run_times": {"this_property": ["r²SCAN single point with band energies (8 atoms, 240 k-points, bands at 90 k-points): 25 s on 4 vCPUs (AMD EPYC).", "r²SCAN single point with band energies, 6 runs (8 atoms, 240 k-points): from 11 s (bands at 220 k-points) to 21 s (bands at 1,400 k-points) on 16 vCPUs (AMD EPYC), summing to 82 s.", "BoltzTraP2, band interpolation and Boltzmann transport, 4 runs (8 atoms, 6 bands): from 5 s (90 irreducible k-points) to 13 s (1,400 irreducible k-points) on 4 vCPUs (AMD EPYC), summing to 30 s.", "Together these used 26 vCPU-minutes."]}}